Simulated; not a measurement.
{"formula": "BaZnSn4", "space_group": "Cmcm", "property": "electric field gradients and quadrupole couplings", "method": {"name": "r²SCAN", "program": "dft", "known_error": "In our tests on 74 crystals, 83 quadrupole couplings of various elements lay typically 10% from the measured ones, and within 25% four times in five, though small ones can be far off."}, "notes": ["The gradients are for atoms at rest. Vzz is the tensor's principal value of largest size. A coupling is the size of eQVzz/h, for the isotope's tabulated quadrupole moment Q (Stone, IAEA, INDC(NDS)-0833, 2021). A site's number counts its element's sites in the structure's order.", "Spin–orbit coupling is left out, which can move the gradients at and beside Sn. In our tests it moved some heavy elements' by next to nothing, and Bi's in Bi₂Se₃ by over half.", "The remaining notes are on the crystal's structure and ground state.", "r²SCAN puts grey tin, the reference for Sn, about 0.1 eV per atom too far below white tin, the metal (against the real difference in Mehl et al., arXiv:2010.07168). So a metal's formation energy can be about 0.1 eV too high for each Sn atom, as our fit to measured intermetallics also finds, with a wide scatter. That changes its energy above the hull only where elemental Sn is a competing phase."], "caution": "Some of these results are doubtful; see the notes after them.", "values": {"sites": {"Ba": {"Vzz_1e21_V_per_m2": -2.22, "asymmetry": 0.3, "isotope": "137Ba", "quadrupole_coupling_size_MHz": 12.6, "highest_NQR_line_MHz": 6.42}, "Zn": {"Vzz_1e21_V_per_m2": 1.77, "asymmetry": 0.94, "Vzz_axis": "along a", "isotope": "67Zn", "quadrupole_coupling_size_MHz": 5.22, "highest_NQR_line_MHz": 1.39}, "Sn1": {"Vzz_1e21_V_per_m2": 11.5, "asymmetry": 0.92}, "Sn2": {"Vzz_1e21_V_per_m2": 4.52, "asymmetry": 0.12}, "Sn3": {"Vzz_1e21_V_per_m2": 8.13, "asymmetry": 0.17}}}, "structure": {"cell": {"a": 4.452, "b": 23.479, "c": 6.835}, "sites": [["Ba", "4c", 0, 0.3921, 0.25], ["Zn", "4c", 0, 0.1324, 0.25], ["Sn", "4a", 0, 0, 0], ["Sn", "4c", 0, 0.5624, 0.25], ["Sn", "8f", 0, 0.2137, 0.5307]], "relaxed_in": "r²SCAN", "starting_structure": "a calculated one from the Alexandria database"}, "ground_state": {"method": "r²SCAN", "program": "dft", "energy_above_hull_meV_per_atom": 108, "magnetic_order": "none"}, "notes_on_the_results": {"notes": ["At Ba, Sn1, Sn2 and Sn3, a coarser mesh of k-points may change the gradient by up to a quarter, or by 0.04 × 10²¹ V/m² where it is small.", "Where the asymmetry is near 1, Vzz's sign and axis say little."]}, "run_times": {"this_property": ["r²SCAN single point with electric field gradients, 2 runs (12 atoms): 13 s (288 k-points) and 16 s (560 k-points) on 16 vCPUs."]}}